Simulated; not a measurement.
{"formula": "La2MnCrO6", "space_group": "P2_1/c", "property": "orbital make-up of the electronic states", "method": {"name": "r²SCAN+U (U = 1.7 eV on Mn and 1 eV on Cr), with Löwdin's projections of the states", "program": "our DFT code", "known_error": "In our tests on eleven compounds of Cr to Ni, VASP's U, which acts on other orbitals than our DFT code's, gave the d states 1 to 9 points more of the valence edge, in one made the lowest empty state another band's, and moved the d states' centre up by up to 0.4 eV and the anion's p down by up to 0.6 in the five where those were compared, while another choice of orbitals often changes a share by 10 to 60% of itself."}, "notes": ["Our DFT code projects the states on free atoms' orbitals, made orthogonal by Löwdin's method, and our own script averages over energy, so counts and shares are approximate.", "A shell's centre is the mean energy of the middle 80% of its filled states, over all its element's atoms, and its marks are the means around their 10% and 90% points. Its count includes its share of the bonds, so a formally empty shell has one too.", "What a shell has below the lowest energy that is counted, as in the 2s bands of N, O and F, is left out, so its count can be short.", "Energies are from the valence-band top, and states are counted down to −12 eV. A shell may have gaps between its marks, so its centre is a mean and needn't be a level. Weight in a distant band can pull a mark far out, and the centre too.", "The U lowers the filled states of the shell that it acts on and raises the empty ones, so these figures depend on its size.", "The shares of the highest filled and the lowest empty state are means over any states that are degenerate with them. Those within 0.3 eV can differ, since a flatter band nearby can outweigh that state.", "The rest of the states lies in shells that aren't named, such as most elements' outer s, or in no orbital, as between the atoms. Most metals' empty p shells aren't projected on, so their neighbours' counts and shares take in part of that weight.", "The d shell of La is wide enough to take in part of the neighbours' states, so its weight in the filled states can be too high.", "The f shell of La is empty in the free atom, so its count is mixed in from other states, and its weight in the filled states depends much on the projection.", "The remaining notes are on the crystal's structure and ground state.", "In our tests on oxides, the gap in r²SCAN with a U missed measured ones by 0.5 eV on average, and was about as often too wide as too narrow.", "r²SCAN+U can choose the wrong magnetic order, or give one to a crystal that really has none."], "caution": "The crystal's structure or ground state is in some doubt; see the notes after the results.", "values": {"filled_shells": {"La 5d": {"electrons_per_atom": 1.1, "centre_eV": -4.07, "lower_mark_eV": -5.8, "upper_mark_eV": -2.1}, "La 4f": {"electrons_per_atom": 0.2, "centre_eV": -3.09, "lower_mark_eV": -5.1, "upper_mark_eV": -1.7}, "Mn 3d": {"electrons_per_atom": 4.9, "centre_eV": -4.28, "lower_mark_eV": -6.1, "upper_mark_eV": -1.3}, "Cr 3d": {"electrons_per_atom": 4.1, "centre_eV": -2.72, "lower_mark_eV": -5.4, "upper_mark_eV": -0.7}, "O 2p": {"electrons_per_atom": 4.9, "centre_eV": -3.65, "lower_mark_eV": -5.7, "upper_mark_eV": -1.9}}, "shares_within_0.3_eV_of_the_valence_band_top_percent": {"O 2p": 45, "Mn 3d": 33, "Cr 3d": 14, "La 5d": 2, "La 4f": 1, "the rest": 5}, "shares_within_0.3_eV_of_the_conduction_band_bottom_percent": {"Mn 3d": 51, "O 2p": 24, "Cr 3d": 15, "La 5d": 1, "La 4f": 1, "the rest": 8}, "shares_of_the_highest_filled_state_percent": {"O 2p": 55, "Mn 3d": 40, "La 5d": 1, "La 4f": 1, "the rest": 4}, "shares_of_the_lowest_empty_state_percent": {"Mn 3d": 48, "Cr 3d": 22, "O 2p": 19, "La 5d": 1, "La 4f": 1, "the rest": 9}}, "structure": {"cell": {"a": 5.607, "b": 5.631, "c": 9.403, "beta": 125.93}, "sites": [["La", "4e", 0.258, 0.0329, 0.7506], ["Mn", "2a", 0, 0, 0], ["Cr", "2d", 0.5, 0, 0.5], ["O", "4e", 0.172, 0.014, 0.2436], ["O", "4e", 0.2611, 0.7111, 0.0392], ["O", "4e", 0.3271, 0.2201, 0.0384]], "relaxed_in": "r²SCAN+U (U = 1.7 eV on Mn and 1 eV on Cr)", "starting_structure": "a calculated one from the Materials Project"}, "ground_state": {"method": "r²SCAN+U", "program": "our DFT code", "energy_above_hull_meV_per_atom": 26, "magnetic_order": "antiferromagnetic"}, "notes_on_the_results": {"notes": ["The remaining notes are on the crystal's structure and ground state.", "Another structure of this formula, one from the Materials Project in space group P-1, lies 6 meV per atom below the crystal.", "The electrons with a U may settle in several states, and this is the lowest that a search found in this cell."]}, "run_times": {"this_property": ["Our DFT code, r²SCAN+U single point with density of states (20 atoms, 100 k-points, 800-point k-mesh for the density of states, spin-polarised): 9.8 min on 16 vCPUs (AMD EPYC)."]}}